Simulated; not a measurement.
{"material": "NiSb on c-BN(001)", "family": "contacts to nitride semiconductors", "design": {"semiconductor": "c-BN", "face": "(001)", "contact": "NiSb"}, "name": "NiSb on c-BN(001)", "semiconductor": "c-BN", "semiconductor_face": "(001)", "contact": "NiSb", "contact_structure": "NiAs type", "contact_space_group": "P6_3/mmc", "spin": "none, so any magnetic order is left out", "terminating_element": null, "segregated_element": null, "method": "Periodic cells of alternating semiconductor and contact, each with two interfaces and its own orientation of the contact, which takes the strain. The learned potential PET-MAD chose each cell's endings and arrangement. Our DFT code then relaxed all but the semiconductor's middle in r²SCAN (PAW, 480 eV). A barrier joins r²SCAN's Fermi level to the bulk's HSE06 band edges through the electrostatic potential in that middle, with spin–orbit coupling in the valence edge. It and the interface energy are means of the cell's two interfaces. The interface energy is against the bulk semiconductor and the strained contact, whose strain energy is the learned potential's, at the chemical potentials given, which are in the middle of any range that is left free, and against the pure element for any added atoms. That with no reservoir has each cell at the potentials that favour it least, of those that the two crystals allow. A relaxation has settled once its forces are under 0.12 eV/Å and the next step promises under 0.03 eV, or once they are under 0.35 eV/Å and two steps have gained under 0.03 eV.", "check_against_measurements": {"summary": "This method failed its comparison with measurements on such contacts. Against published electron barriers of 13 contacts on GaN and AlN, it was 1.16 eV off (root mean square), though studies of n-type and p-type layers differ by more than that among themselves. Within one study, the difference between two contacts was 1.00 eV off, which is worse than the 0.42 eV of predicting none. AlGaN₂, BN, most compounds and interface energies are unchecked. That comparison came before the search was made to favour stoichiometric faces, and a rerun of most of its cases was still worse than predicting none. The calculated gaps of GaN and AlN are 3.15 and 5.61 eV, against a measured 3.43 (Liu et al., MRS Proceedings) and 6.02 (Physical Review B 82, 075208, 2010). So these values are this method's, and aren't known to be a real contact's.", "properties": {}}, "notes": ["with one cell, the barrier is that of the arrangement found, and another search could give a different one", "every interface is clean and at 0 K; the search lets the outer 3 to 4 Å of each crystal mix, which for a reactive metal can take up most or all of the contact, as that may be only 11 Å thick", "the search is short and can miss the lowest arrangement, and the barriers have no image lowering or band bending", "the k-mesh is shifted to leave out the zone's centre, so states at a band's very edge aren't sampled; a negative barrier means that the Fermi level lies in the band, and its size is rough", "VASP supplied the band edges' small steps from the k-mesh to the true extrema, and the spin–orbit shift", "in choosing the cells, any more or less N than a stoichiometric face has was priced at whichever end of the semiconductor's range of chemical potentials favours it least"], "electron_barrier_eV": 3.47, "hole_barrier_eV": 2.31, "hse06_band_gap_eV": 5.78, "interface_energy_J_per_m2": 4.84, "interface_energy_with_no_reservoir_J_per_m2": 5.21, "values_are": "means over the cells", "cells_without_a_result": 0, "barrier_standard_error_eV": 0.27, "barrier_standard_error_is": "from the 0.27 eV by which such a contact's cells usually scatter", "chemical_potentials_against_the_elements_eV": {"B": -1.32, "N": -1.32, "Ni": -0.25, "Sb": -0.25}, "cells": [{"contact_face": "(10-10)", "contact_strains_percent": [-0.2, -2.5], "area_angstrom2": 39.2, "formula": "B57N57Ni23Sb16", "electron_barrier_eV": 3.47, "hole_barrier_eV": 2.31, "interface_energy_J_per_m2": 4.84, "rough_electron_barriers_at_the_semiconductors_upper_and_lower_faces_from_the_field_in_its_middle_eV": [3.36, 3.59], "k_mesh": [6, 4, 1], "largest_force_eV_per_angstrom": 0.295, "relaxation_settled": true, "thickest_mixed_layer_angstrom": 0.0, "contact_atoms": 39, "contact_atoms_over_3.6_angstrom_from_the_semiconductors": 25, "structure_from_the_learned_potential": {"lattice_angstrom": [[5.11, 0.0, 0.0], [0.0, 7.665, 0.0], [-0.737, -1.095, 33.729]], "species": ["Sb", "Sb", "Sb", "Sb", "Ni", "Ni", "Ni", "Ni", "Ni", "Ni", "B", "B", "B", "N", "N", "N", "N", "N", "N", "B", "B", "B", "B", "B", "B", "N", "N", "N", "N", "N", "N", "B", "B", "B", "B", "B", "B", "N", "N", "N", "N", "N", "N", "B", "B", "B", "B", "B", "B", "N", "N", "N", "N", "N", "N", "B", "B", "B", "B", "B", "B", "N", "N", "N", "N", "N", "N", "B", "B", "B", "B", "B", "B", "N", "N", "N", "N", "N", "N", "B", "B", "B", "B", "B", "B", "N", "N", "N", "N", "N", "N", "B", "B", "B", "B", "B", "B", "N", "N", "N", "N", "N", "N", "B", "B", "B", "B", "B", "B", "N", "N", "N", "N", "N", "N", "B", "B", "B", "B", "B", "B", "N", "N", "N", "Ni", "Ni", "Ni", "Ni", "Ni", "Sb", "Sb", "Sb", "Sb", "Ni", "Ni", "Ni", "Ni", "Sb", "Sb", "Sb", "Sb", "Ni", "Ni", "Ni", "Ni", "Sb", "Sb", "Sb", "Sb", "Ni", "Ni", "Ni", "Ni"], "cartesian_positions_angstrom": [[4.071, 1.748, -12.839], [4.071, 5.553, -12.77], [1.514, 3.587, -11.89], [1.548, 7.461, -11.676], [0.484, 5.519, -10.764], [0.072, 1.705, -10.544], [2.642, 1.714, -10.537], [3.928, 3.822, -9.456], [1.309, 3.746, -9.411], [3.977, 6.397, -9.403], [1.274, 1.319, -8.979], [3.86, 1.319, -8.973], [1.014, 6.32, -8.946], [1.257, 7.645, -8.207], [3.831, 5.104, -8.128], [3.822, 0.079, -8.109], [1.26, 5.144, -8.098], [3.845, 2.518, -8.079], [1.288, 2.47, -8.042], [2.548, 5.115, -7.257], [2.554, 7.655, -7.239], [5.093, 5.084, -7.22], [5.085, 0.008, -7.215], [2.564, 2.56, -7.204], [0.003, 2.557, -7.198], [2.546, 6.392, -6.328], [2.551, 3.842, -6.315], [5.094, 6.39, -6.323], [-0.007, 3.827, -6.306], [2.545, 1.262, -6.305], [0.001, 1.264, -6.299], [1.269, 6.386, -5.421], [3.822, 6.387, -5.415], [1.271, 3.835, -5.412], [3.828, 3.833, -5.414], [3.828, 1.261, -5.405], [1.274, 1.268, -5.403], [3.829, 2.55, -4.518], [1.274, 5.112, -4.516], [3.833, 5.106, -4.514], [1.278, 2.55, -4.513], [1.276, 7.656, -4.513], [3.83, 7.657, -4.506], [2.552, -0.001, -3.61], [2.556, 2.554, -3.61], [2.553, 5.113, -3.611], [5.11, -0.004, -3.61], [5.108, 2.556, -3.611], [5.11, 5.113, -3.607], [2.555, 1.278, -2.71], [2.555, 3.832, -2.71], [2.555, 6.387, -2.71], [5.11, 1.278, -2.71], [5.11, 3.832, -2.71], [5.11, 6.387, -2.71], [3.832, 6.387, -1.807], [3.832, 1.278, -1.807], [3.832, 3.832, -1.807], [1.278, 6.387, -1.807], [1.278, 1.278, -1.807], [1.278, 3.832, -1.807], [3.832, 7.665, -0.903], [3.832, 2.555, -0.903], [3.832, 5.11, -0.903], [1.278, 7.665, -0.903], [1.278, 2.555, -0.903], [1.278, 5.11, -0.903], [0.0, 5.11, 0.0], [0.0, 0.0, 0.0], [0.0, 2.555, 0.0], [2.555, 5.11, 0.0], [2.555, 0.0, 0.0], [2.555, 2.555, 0.0], [0.0, 6.387, 0.903], [0.0, 1.278, 0.903], [0.0, 3.832, 0.903], [2.555, 6.387, 0.903], [2.555, 1.278, 0.903], [2.555, 3.832, 0.903], [1.278, 3.832, 1.807], [1.278, 6.387, 1.807], [1.278, 1.278, 1.807], [3.832, 3.832, 1.807], [3.832, 6.387, 1.807], [3.832, 1.278, 1.807], [1.278, 5.11, 2.71], [1.278, 7.665, 2.71], [1.278, 2.555, 2.71], [3.832, 5.11, 2.71], [3.832, 7.665, 2.71], [3.832, 2.555, 2.71], [2.567, 2.558, 3.607], [2.565, 5.111, 3.6], [2.566, 0.002, 3.602], [-0.012, 2.554, 3.608], [-0.008, 5.109, 3.611], [-0.009, 0.002, 3.607], [5.105, 6.389, 4.502], [2.562, 1.275, 4.505], [2.56, 3.841, 4.504], [2.569, 6.387, 4.503], [5.088, 3.827, 4.519], [5.09, 1.28, 4.515], [1.278, 6.388, 5.358], [1.281, 3.827, 5.374], [1.28, 1.282, 5.374], [3.846, 6.386, 5.415], [3.817, 1.282, 5.431], [3.812, 3.829, 5.435], [1.284, 7.652, 6.256], [1.286, 5.123, 6.251], [1.29, 2.556, 6.257], [3.839, 7.658, 6.36], [3.84, 5.12, 6.366], [3.805, 2.553, 6.374], [0.051, 0.091, 7.179], [2.522, 7.561, 7.184], [0.056, 5.016, 7.176], [2.521, 5.216, 7.184], [2.5, 2.553, 7.202], [0.03, 2.552, 7.232], [0.188, 1.279, 8.028], [0.19, 3.826, 8.025], [2.34, 6.389, 8.097], [1.964, 1.242, 8.724], [1.966, 3.865, 8.719], [0.586, 6.394, 8.778], [4.411, 0.694, 9.537], [4.418, 4.421, 9.535], [3.213, 6.388, 10.24], [3.214, 2.558, 10.583], [0.673, 0.617, 11.638], [0.672, 4.495, 11.64], [2.065, 6.389, 12.663], [1.971, 2.557, 12.808], [4.623, 6.39, 12.97], [4.538, 2.555, 12.85], [3.284, 4.487, 13.958], [3.283, 0.625, 13.962], [0.811, 6.39, 15.101], [0.742, 2.555, 15.088], [2.046, 0.634, 16.253], [2.042, 4.478, 16.251], [4.596, 0.631, 16.254], [4.594, 4.482, 16.243], [3.338, 6.385, 17.444], [3.309, 2.56, 17.395], [0.796, 0.622, 18.528], [0.76, 4.487, 18.523], [2.075, 2.587, 19.672], [2.068, 6.366, 19.741], [4.6, 2.548, 19.605], [4.623, 6.388, 19.725]]}, "structure_relaxed_in_r2scan": {"lattice_angstrom": [[5.11, 0.0, 0.0], [0.0, 7.665, 0.0], [-0.772, -1.166, 33.796]], "species": ["Sb", "Sb", "Sb", "Sb", "Ni", "Ni", "Ni", "Ni", "Ni", "Ni", "B", "B", "B", "N", "N", "N", "N", "N", "N", "B", "B", "B", "B", "B", "B", "N", "N", "N", "N", "N", "N", "B", "B", "B", "B", "B", "B", "N", "N", "N", "N", "N", "N", "B", "B", "B", "B", "B", "B", "N", "N", "N", "N", "N", "N", "B", "B", "B", "B", "B", "B", "N", "N", "N", "N", "N", "N", "B", "B", "B", "B", "B", "B", "N", "N", "N", "N", "N", "N", "B", "B", "B", "B", "B", "B", "N", "N", "N", "N", "N", "N", "B", "B", "B", "B", "B", "B", "N", "N", "N", "N", "N", "N", "B", "B", "B", "B", "B", "B", "N", "N", "N", "N", "N", "N", "B", "B", "B", "B", "B", "B", "N", "N", "N", "Ni", "Ni", "Ni", "Ni", "Ni", "Sb", "Sb", "Sb", "Sb", "Ni", "Ni", "Ni", "Ni", "Sb", "Sb", "Sb", "Sb", "Ni", "Ni", "Ni", "Ni", "Sb", "Sb", "Sb", "Sb", "Ni", "Ni", "Ni", "Ni"], "cartesian_positions_angstrom": [[4.105, 1.821, -12.851], [4.073, 5.648, -12.774], [1.548, 3.649, -11.891], [1.569, 7.515, -11.738], [0.507, 5.576, -10.78], [0.106, 1.765, -10.556], [2.671, 1.772, -10.574], [3.932, 3.816, -9.44], [1.321, 3.76, -9.412], [3.983, 6.363, -9.39], [1.273, 1.319, -8.978], [3.869, 1.323, -8.97], [1.013, 6.325, -8.95], [1.269, 7.65, -8.211], [3.833, 5.094, -8.113], [3.827, 0.08, -8.122], [1.265, 5.153, -8.106], [3.848, 2.508, -8.073], [1.297, 2.467, -8.052], [2.552, 5.104, -7.257], [2.559, 7.656, -7.245], [5.098, 5.09, -7.228], [5.087, 0.007, -7.224], [2.566, 2.544, -7.206], [0.012, 2.547, -7.203], [2.561, 6.386, -6.34], [2.558, 3.828, -6.319], [5.105, 6.396, -6.321], [0.005, 3.825, -6.317], [2.554, 1.256, -6.302], [0.007, 1.26, -6.3], [1.285, 6.386, -5.426], [3.827, 6.39, -5.421], [1.28, 3.831, -5.42], [3.837, 3.832, -5.422], [3.834, 1.262, -5.41], [1.28, 1.269, -5.408], [3.829, 2.551, -4.519], [1.278, 5.108, -4.518], [3.83, 5.109, -4.52], [1.279, 2.552, -4.511], [1.276, 7.659, -4.512], [3.833, 7.659, -4.507], [2.554, -0.004, -3.611], [2.556, 2.555, -3.612], [2.556, 5.112, -3.613], [5.11, -0.002, -3.61], [5.107, 2.556, -3.614], [5.108, 5.11, -3.615], [2.555, 1.278, -2.71], [2.555, 3.832, -2.71], [2.555, 6.387, -2.71], [5.11, 1.278, -2.71], [5.11, 3.832, -2.71], [5.11, 6.387, -2.71], [3.832, 6.387, -1.807], [3.832, 1.278, -1.807], [3.832, 3.832, -1.807], [1.278, 6.387, -1.807], [1.278, 1.278, -1.807], [1.278, 3.832, -1.807], [3.832, 7.665, -0.903], [3.832, 2.555, -0.903], [3.832, 5.11, -0.903], [1.278, 7.665, -0.903], [1.278, 2.555, -0.903], [1.278, 5.11, -0.903], [0.0, 5.11, 0.0], [0.0, 0.0, 0.0], [0.0, 2.555, 0.0], [2.555, 5.11, 0.0], [2.555, 0.0, 0.0], [2.555, 2.555, 0.0], [0.0, 6.387, 0.903], [0.0, 1.278, 0.903], [0.0, 3.832, 0.903], [2.555, 6.387, 0.903], [2.555, 1.278, 0.903], [2.555, 3.832, 0.903], [1.278, 3.832, 1.807], [1.278, 6.387, 1.807], [1.278, 1.278, 1.807], [3.832, 3.832, 1.807], [3.832, 6.387, 1.807], [3.832, 1.278, 1.807], [1.278, 5.11, 2.71], [1.278, 7.665, 2.71], [1.278, 2.555, 2.71], [3.832, 5.11, 2.71], [3.832, 7.665, 2.71], [3.832, 2.555, 2.71], [2.563, 2.555, 3.617], [2.563, 5.111, 3.61], [2.563, 0.002, 3.61], [-0.009, 2.554, 3.616], [-0.008, 5.114, 3.617], [-0.008, -0.001, 3.614], [5.105, 6.391, 4.516], [2.564, 1.274, 4.515], [2.562, 3.838, 4.513], [2.564, 6.389, 4.507], [5.099, 3.83, 4.52], [5.094, 1.278, 4.519], [1.282, 6.389, 5.384], [1.281, 3.831, 5.398], [1.278, 1.28, 5.393], [3.837, 6.391, 5.437], [3.822, 1.281, 5.452], [3.822, 3.831, 5.451], [1.283, 7.656, 6.273], [1.289, 5.123, 6.273], [1.281, 2.554, 6.28], [3.831, 7.661, 6.384], [3.832, 5.119, 6.381], [3.799, 2.555, 6.392], [0.052, 0.085, 7.201], [2.509, 7.6, 7.221], [0.054, 5.027, 7.197], [2.512, 5.177, 7.222], [2.489, 2.556, 7.236], [0.027, 2.557, 7.244], [0.207, 1.29, 8.051], [0.204, 3.825, 8.051], [2.327, 6.389, 8.115], [1.975, 1.258, 8.77], [1.971, 3.857, 8.773], [0.527, 6.385, 8.768], [4.491, 0.727, 9.588], [4.483, 4.381, 9.588], [3.227, 6.389, 10.166], [3.227, 2.552, 10.631], [0.709, 0.605, 11.687], [0.696, 4.496, 11.691], [2.084, 6.385, 12.731], [1.997, 2.548, 12.858], [4.634, 6.382, 13.015], [4.561, 2.551, 12.889], [3.282, 4.484, 13.988], [3.301, 0.619, 13.991], [0.824, 6.397, 15.142], [0.75, 2.56, 15.134], [2.055, 0.648, 16.297], [2.045, 4.474, 16.311], [4.601, 0.628, 16.309], [4.598, 4.491, 16.28], [3.333, 6.386, 17.486], [3.317, 2.566, 17.445], [0.799, 0.636, 18.566], [0.754, 4.484, 18.57], [2.066, 2.585, 19.733], [2.053, 6.384, 19.772], [4.592, 2.547, 19.679], [4.61, 6.394, 19.75]]}}], "notes_on_the_results": {"notes": ["the search could add or remove atoms at the chemical potentials given, as if from a reservoir, and the interface energy includes what that gained; had the two crystals been their only source, with pure elements left over, the same cells would give 5.21 J/m², or less if those elements reacted in turn"]}, "run_times": ["structure search with the learned potential PET-MAD (153 atoms): 989 s on 16 vCPUs (AMD EPYC).", "r²SCAN relaxation in our DFT code (153 atoms): 289 s on 16 vCPUs (Intel Xeon).", "r²SCAN single point in our DFT code (153 atoms): 1,452 s on 16 vCPUs (Intel Xeon)."]}